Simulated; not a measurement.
{"formula": "Tl3AcAs2O6", "space_group": "P-3m1", "property": "orbital make-up of the electronic states", "method": {"name": "r²SCAN, with Löwdin's projections of the states", "program": "our DFT code", "known_error": "In our tests on 61 crystals, our DFT code and VASP agreed within 0.05 eV on a centre and 1 point on a share nine times in ten, but another choice of orbitals often changes a share by 10 to 60% of itself, and typically moves a centre by 0.1 eV, or by 0.3 for an early metal's d and 0.7 for a metal's p."}, "notes": ["Our DFT code projects the states on free atoms' orbitals, made orthogonal by Löwdin's method, and our own script averages over energy, so counts and shares are approximate.", "A shell's centre is the mean energy of the middle 80% of its filled states, over all its element's atoms, and its marks are the means around their 10% and 90% points. Its count includes its share of the bonds, so a formally empty shell has one too.", "What a shell has below the lowest energy that is counted, as in the 2s bands of N, O and F, is left out, so its count can be short.", "Energies are from the valence-band top, and states are counted down to −12 eV, or −17 for Tl 6s and As 4s. A shell may have gaps between its marks, so its centre is a mean and needn't be a level. Weight in a distant band can pull a mark far out, and the centre too.", "The shares of the highest filled and the lowest empty state are means over any states that are degenerate with them. Those within 0.3 eV can differ, since a flatter band nearby can outweigh that state.", "The rest of the states lies in shells that aren't named, such as most elements' outer s, or in no orbital, as between the atoms. Most metals' empty p shells aren't projected on, so their neighbours' counts and shares take in part of that weight.", "The d shell of Ac is wide enough to take in part of the neighbours' states, so its weight in the filled states can be too high.", "The f shell of Ac is empty in the free atom, so its count is mixed in from other states, and its weight in the filled states depends much on the projection.", "These states are calculated without spin–orbit coupling, which would split Tl 6p.", "The remaining notes are on the crystal's structure and ground state.", "The gap in r²SCAN is typically 20 to 30% too narrow, by our tests.", "With spin–orbit coupling a gap in r²SCAN is usually too narrow, so it needn't be nearer the real one than the gap without."], "structure": {"cell": {"a": 6.161, "c": 7.306}, "sites": [["Tl", "1a", 0, 0, 0], ["Tl", "2d", "1/3", "2/3", 0.3279], ["Ac", "1b", 0, 0, 0.5], ["As", "2d", "1/3", "2/3", 0.8126], ["O", "6i", 0.1872, 0.8128, 0.6997]], "relaxed_in": "r²SCAN", "starting_structure": "a calculated one from the Alexandria database"}, "values": {"filled_shells": {"Tl 6s": {"electrons_per_atom": 1.8, "centre_eV": -4.06, "lower_mark_eV": -5.7, "upper_mark_eV": -1.2}, "Tl 6p": {"electrons_per_atom": 0.6, "centre_eV": -2.8, "lower_mark_eV": -5.3, "upper_mark_eV": -0.8}, "Ac 6d": {"electrons_per_atom": 1.3, "centre_eV": -4.09, "lower_mark_eV": -6.8, "upper_mark_eV": -1.4}, "Ac 5f": {"electrons_per_atom": 0.6, "centre_eV": -3.05, "lower_mark_eV": -5.8, "upper_mark_eV": -1.0}, "As 4s": {"electrons_per_atom": 1.2, "centre_eV": -7.36, "lower_mark_eV": -10.0, "upper_mark_eV": -0.6}, "As 4p": {"electrons_per_atom": 1.8, "centre_eV": -3.8, "lower_mark_eV": -5.6, "upper_mark_eV": -0.6}, "O 2p": {"electrons_per_atom": 4.8, "centre_eV": -2.77, "lower_mark_eV": -5.7, "upper_mark_eV": -1.1}}, "shares_within_0.3_eV_of_the_valence_band_top_percent": {"O 2p": 56, "As 4p": 16, "As 4s": 10, "Tl 6s": 9, "Tl 6p": 3, "Ac 5f": 1, "Ac 6d": 1, "the rest": 4}, "shares_within_0.3_eV_of_the_conduction_band_bottom_percent": {"Tl 6p": 62, "O 2p": 13, "As 4p": 9, "As 4s": 5, "Ac 6d": 2, "the rest": 8}, "shares_of_the_highest_filled_state_percent": {"O 2p": 58, "As 4p": 16, "As 4s": 10, "Tl 6s": 9, "Ac 5f": 2, "Tl 6p": 1, "the rest": 4}, "shares_of_the_lowest_empty_state_percent": {"Tl 6p": 68, "As 4s": 15, "O 2p": 8, "As 4p": 4, "Ac 6d": 1, "the rest": 4}}, "ground_state": {"method": "r²SCAN", "program": "our DFT code", "energy_above_hull_meV_per_atom": 61, "magnetic_order": "none"}, "run_times": {"this_property": ["Our DFT code, r²SCAN single point with density of states (12 atoms, 100 k-points, 968-point k-mesh for the density of states): 32 s on 16 vCPUs (Intel Xeon)."]}}